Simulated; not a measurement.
{"formula": "CN", "space_group": "Pnnm", "property": "Seebeck coefficient against doping and temperature", "of": {"carriers": "holes"}, "method": {"name": "Boltzmann equation at a constant relaxation time, on HSE06's bands with spin–orbit coupling, as our own script fitted them to its levels and r²SCAN's", "program": "The DFT code and BoltzTraP2 26.3.1", "known_error": "In our only tests with gaps over 1 eV in r²SCAN, on three oxides and TiCoSb, whose gaps reach 2.2 eV, it fell short of all 14 measured coefficients, typically by a third."}, "notes": ["BoltzTraP2 interpolated the bands from 489 k-points that symmetry leaves distinct, and misses further points near the edges by about 1 meV.", "Each mass is that of one parabolic band with as many holes and the same conductivity or Seebeck coefficient.", "The values without an axis are for grains of all orientations side by side.", "While one sign of carrier conducts, the coefficient depends on how the relaxation time changes with energy, and not on its length. The second set of values has scattering in proportion to the density of states, which in doped crystals missed measurements by more, nearly always falling short, and sometimes had the wrong sign.", "The highest power factor is sought among the dopings of 10¹⁷ to 10²¹ per cm³ that give the coefficient the carriers' own sign, and leave the Fermi level within 0.5 eV of the gap.", "Doping only moves the Fermi level in the static crystal's bands, which is crude at 10²¹ per cm³. Phonon drag and polarons are left out, and whether the crystal can be so doped or so heated isn't calculated.", "The remaining notes are on the crystal's structure and ground state.", "The gap in r²SCAN is typically 20 to 30% too narrow, by our tests."], "structure": {"cell": {"a": 3.933, "b": 5.293, "c": 2.363}, "sites": [["C", "4g", 0.0493, 0.1458, 0], ["N", "4g", 0.2572, 0.6917, 0]], "relaxed_in": "r²SCAN", "starting_structure": "a calculated one from the Materials Cloud three-dimensional crystals database, as copied in the data set Massive Atomic Diversity"}, "values": {"net_doping_per_cm3": [1e+18, 1e+19, 1e+20, 1e+21], "seebeck_coefficient_microvolt_per_K": {"300 K": [447, 253, 91, 21], "600 K": [536, 339, 156, 42], "900 K": [588, 391, 201, 65]}, "seebeck_coefficient_with_scattering_by_density_of_states_microvolt_per_K": {"300 K": [397, 208, 62, 6], "600 K": [488, 292, 116, 12], "900 K": [538, 341, 154, 19]}, "seebeck_coefficient_by_axis_microvolt_per_K": {"a": {"300 K": [446, 253, 91, 19], "600 K": [535, 338, 155, 39], "900 K": [587, 389, 199, 61]}, "b": {"300 K": [446, 252, 90, 19], "600 K": [534, 337, 154, 39], "900 K": [586, 388, 198, 61]}, "c": {"300 K": [452, 258, 97, 27], "600 K": [545, 348, 166, 54], "900 K": [602, 405, 216, 83]}}, "conductivity_over_relaxation_time_1e18_per_ohm_m_s": {"300 K": [0.046, 0.46, 4.4, 34], "600 K": [0.044, 0.44, 4.3, 34], "900 K": [0.042, 0.42, 4.1, 33]}, "conductivity_over_relaxation_time_by_axis_1e18_per_ohm_m_s": {"a": {"300 K": [0.046, 0.46, 4.4, 33], "600 K": [0.044, 0.44, 4.3, 32], "900 K": [0.042, 0.42, 4.1, 31]}, "b": {"300 K": [0.073, 0.73, 6.9, 51], "600 K": [0.069, 0.69, 6.7, 50], "900 K": [0.066, 0.66, 6.4, 48]}, "c": {"300 K": [0.018, 0.18, 1.9, 19], "600 K": [0.019, 0.19, 1.9, 19], "900 K": [0.019, 0.19, 1.9, 19]}}, "fermi_level_below_the_valence_band_top_eV": {"300 K": [-0.07, 0.0, 0.1, 0.47], "600 K": [-0.19, -0.07, 0.08, 0.46], "900 K": [-0.34, -0.16, 0.05, 0.45]}, "conductivity_mass_in_electron_masses": {"300 K": [0.62, 0.62, 0.64, 0.82], "600 K": [0.64, 0.64, 0.66, 0.83], "900 K": [0.67, 0.67, 0.69, 0.86]}, "seebeck_mass_in_electron_masses": {"300 K": [0.7, 0.7, 0.7, 0.69], "600 K": [0.7, 0.7, 0.7, 0.7], "900 K": [0.7, 0.7, 0.7, 0.74]}, "highest_power_factor_over_relaxation_time_1e10_W_per_m_K2_s": {"300 K": 3.9, "600 K": 10, "900 K": 18}, "doping_at_that_power_factor_per_cm3": {"300 K": 5e+19, "600 K": 1e+20, "900 K": 2e+20}, "seebeck_coefficient_at_that_power_factor_microvolt_per_K": {"300 K": 137, "600 K": 140, "900 K": 143}, "gap_of_these_bands_eV": 5.22}, "ground_state": {"method": "r²SCAN", "program": "dft", "energy_above_hull_meV_per_atom": 405, "magnetic_order": "none"}, "notes_on_the_results": {"notes": ["The bands are r²SCAN's, corrected by a fit to HSE06's own levels at 76 k-points. Near the edges the fit misses a point that is left out of it by about 1 meV, on average.", "The bands have a gap of 5.22 eV, against a gap of 4.13 eV in r²SCAN with spin–orbit coupling.", "Within 0.3 eV of their top, the valence bands have maxima at Γ (one valley)."]}, "run_times": {"this_property": ["r²SCAN+SOC single point with band energies, 3 runs (8 atoms, 168 k-points): from 10 s (bands at 144 k-points) to 12 s (bands at 181 k-points) on 16 vCPUs (Intel Xeon), summing to 32 s.", "r²SCAN+SOC single point with band energies, 3 runs (8 atoms, 168 k-points): from 10 s (bands at 4 k-points) to 12 s (bands at 28 k-points) on 4 vCPUs (Intel Xeon), summing to 32 s.", "Gaussian-process model of a hybrid's correction to the bands, 3 runs: 1 to 2 s each on 4 vCPUs (Intel Xeon), summing to 4 s.", "HSE06+SOC single point with band energies, 2 runs (8 atoms, 108 k-points, light settings): 16 s (bands at 28 k-points) and 22 s (bands at 20 k-points) on 16 vCPUs (Intel Xeon).", "BoltzTraP2, band interpolation and Boltzmann transport (8 atoms, 5 bands, 489 irreducible k-points): 10 s on 4 vCPUs (Intel Xeon).", "BoltzTraP2, band interpolation and search for valleys (8 atoms, 5 bands, 489 irreducible k-points): 6 s on 4 vCPUs (Intel Xeon).", "Together these used 22 vCPU-minutes."]}}